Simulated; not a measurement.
{"subject": "A step of wet etching: the Ga–N bond of Ga(OH)₂(H₂O)–NHGa(OH)₂(H₂O), attacked in water by Cl⁻, with 3 further water molecules", "context": "The cluster is a free molecule that stands for one site of GaN, with no lattice to hold it. A metal starts with at most four neighbours here, fewer than it has in many solids, and so may react far more easily than its film. Its levels include its uptake of water, which is taken to be fast, so they aren't like for like with a nonmetal's. It can take up only the case's own few waters, which it shares with any second metal, so it may still have too few. The etchant is met in chloride baths. Clusters and etchants are crossed systematically, so this needn't be a workable etch, and one step's rate isn't a film's etch rate.", "cluster_smiles": "[OH][Ga]([OH])(<-[OH2])[NH:2][Ga:1]([OH])([OH])<-[OH2]", "etchant_smiles": "[Cl-:3]", "numbered_atoms": "1 is the centre, 2 leaves it, and 3 or an atom like it attacks. Protons on N, O, S and halogens are free to move, so the names are of the starting forms.", "total_charge": -1, "method": {"search": "A learned potential (OrbMol-v2), with a correction for the solvent that we fitted to DFT, searched at random for the complexes, intermediates and saddles, with protons passing directly or by way of the other molecules. It kept only paths on which the named etchant breaks the named bond, though a water may bind the centre too, and which leave the cluster's other bonds whole. So an attack by another of the molecules, on another bond or on a capping group may be faster. It also left out structures with a further bridge to a metal, which can be much lower. Most of that search ran on a quicker network that we taught to copy the potential, which then refined the lowest. A second search tried more of the waters on each metal, and other ways of sharing them and their protons, at the minima and saddles of the likelier paths, and a third did so again at those that then seemed to decide the barrier. DFT converged those that seemed clearly lower, and ωB97M-V chose among them. B3LYP-D4 binds each of a metal's ligands about 10 kJ/mol more weakly than ωB97M-V. That, and its liking for H₃O⁺, were then allowed for in choosing those forms, the paths and the side wells. All structures are closed shells, so no path by way of radicals, or of the solid's own electrons and holes, was searched.", "structures_and_vibrations": "B3LYP-D4 in PySCF, in a C-PCM continuum of water with SMD's radii (but at least 2 Å for metals), then converged the lowest candidates, followed each saddle downhill to both its ends by relaxations in short steps, and gave the vibrations, by differences of its forces. Its basis is def2-SVP on H to F, and def2-TZVP on heavier atoms without the main groups' f functions, with diffuse functions on N, chalcogens and halogens. Every structure, vibration and energy here is from DFT or beyond. ", "energies": "Final energies are single points by PySCF, in the def2-TZVPD basis with density fitting, in SMD's continuum of water at 25 °C, with SMD18's radii for Br and I and at least 2 Å for each metal. Elements past Kr have def2's scalar-relativistic core potentials, and there is no other relativity, no spin–orbit coupling and no counterpoise correction. The second continuum is C-PCM, with 1.2 times the van der Waals radii (1.32 Å for H, and at least 2.4 Å for metals) and no surface tensions. The values in a vacuum are on the same structures. There most ions with two or more negative charges don't bind their last electrons, which only the basis holds in. CCSD(T) is a composite estimate of its basis limit in a vacuum, with ωB97M-V's solvation energy added: Hartree–Fock in quadruple zeta, MP2's correlation extrapolated from triple and quadruple zeta (both by PySCF), and Psi4's DLPNO-CCSD(T) less its local MP2 in triple zeta, with its normal cut-offs, but for a tight one on pairs and looser ones on triples. The bases are jun-cc-pV(n+d)Z for H, B to F and Al to Cl, cc-pwCVnZ for the d block, and aug-cc-pwCVnZ less its highest diffuse shell for the heavier p block, with core potentials from Cu on. The d block's outer cores and the heavier p block's d shells are correlated, and other cores are frozen. On 14 small reactions of ours, the local approximation was 0.014 eV (0.6% of their mean size) from canonical CCSD(T) on average, and at most 0.04 eV (3%), and bound every complex a little too weakly.", "charges_and_bond_orders": "Charges, Wiberg's bond orders (both in intrinsic atomic orbitals) and frontier levels are ωB97M-V's in SMD. Atoms are numbered by their lines in that point's own structure, and angles are in degrees.", "free_energies": "A free energy adds to each method's energy the zero-point and thermal terms of a rigid rotor and harmonic oscillator, with Grimme's free-rotor entropy for soft modes, at 1 mol/L. Each state is the lowest arrangement that was found for it, with no symmetry number or entropy of conformers, so values are for one bond. Changes of conformer and of hydrogen bonds, the moves of protons away from an intermediate's centre or within the reactants' and products' complexes, and a metal's uptake of water are all taken to be fast.", "barriers_and_rates": "The barrier is the largest rise in free energy along the path, from the separate reactants, their complex, or any intermediate that is reached before that rise's top. B3LYP-D4, with estimated thermal terms, judges which minima off the path are so reached. But where such a minimum seemed deep enough to raise the barrier, and its way in lay within about 30 kJ/mol of that top, ωB97M-V at 25 °C settles it for all methods. Every method's barrier is along the path that is lowest by ωB97M-V, which needn't be its own lowest. Rates are Eyring's, with no tunnelling or recrossing. The continuum is that of pure water at 25 °C at every temperature, which is a rough stand-in for a hot or concentrated bath, and its own entropy is counted in the energy. Bringing molecules together costs a gas's entropy here, so a barrier from the separate reactants probably grows too fast with temperature, by roughly 15 kJ/mol in 100 K, and these rates give no reliable activation energy."}, "known_errors": "These calculations missed their check against measurements, in every method. On 31 measured rates of molecules in water, ωB97M-V's barriers are 13 kJ/mol (17%) off on average, which is over a hundredfold in rate. It orders 49 of 53 clearly different pairs of molecules' rates rightly, but its differences are about as far off as the measured ones are large. Against 19 etch rates of Si, Ge and their compounds, each taken as one site's barrier, it's 27 kJ/mol (30%) off, and orders only 16 of 21 clear pairs rightly, so it doesn't predict selectivities. Its 22 activation energies are 30 kJ/mol (51%) too low on average. No molecule tested an oxidation, fluoride's attack on Si, or any bond of Si or Ge but Si–O, and nothing tested HfO₂, ZrO₂, a low-k film or any III–V compound but AlN. For metals, ωB97M-V's barriers are 15 kJ/mol (29%) too low on average for eight exchanges on dissolved Al and Ga. Against nine etch rates of metals' oxides they are 44 (54%) too low, and order only 8 of 14 clear pairs rightly. In our own tests, three new searches in place of the one, with an earlier and less thorough way of following them up, moved 102 barriers by 4 kJ/mol (6%) on average, 13 of them by over 10, and by at most 26. Converging and vibrating the structures again in a triple-zeta basis on every atom moved 21 smaller cases' barriers by 1.2 kJ/mol (1.4%) on average, and by at most 4. The forces leave out the grid's response. Adding it, on a finer grid, moved 34 structures' free energies by 0.3 kJ/mol on average (0.4% of a typical barrier), and by at most 3.", "separate_reactants": {"about": "The zero of every level is the cluster alone at 1 mol/L, and the etchant together with its waters at 1 mol/L, each in the continuum. The cluster's form has NH₂(Ga)(Ga) and OH(Ga) in place of the named form's NH(Ga)(Ga) and OH₂(Ga), since none was found that is clearly lower by ωB97M-V. Its metal has taken up no more water there, so the other levels include any that it then binds. The etchant's waters are arranged as in a further search, for forms with fewer hydrogen bonds, whose softer vibrations lower the free energy. ", "cluster": {"centre": "Ga6", "centre's_charge": 1.39, "centre's_neighbours": [{"atoms": "Ga6–N5", "group": "NH₂(Ga), which leaves", "length_ang": 1.963, "bond_order": 0.54, "charge": -0.96, "hydrogen_bonds_accepted": 0}, {"atoms": "Ga6–O7", "group": "OH₂", "length_ang": 1.975, "bond_order": 0.42, "charge": -0.71, "hydrogen_bonds_accepted": 0, "angle_from_the_leaving_atom": 96}, {"atoms": "Ga6–O8", "group": "OH", "length_ang": 1.833, "bond_order": 0.71, "charge": -0.95, "hydrogen_bonds_accepted": 0, "angle_from_the_leaving_atom": 109}, {"atoms": "Ga6–O9", "group": "OH", "length_ang": 1.825, "bond_order": 0.74, "charge": -0.92, "hydrogen_bonds_accepted": 0, "angle_from_the_leaving_atom": 119}], "highest_filled_eV": -10.765, "lowest_empty_eV": 0.337}, "etchant_with_its_waters": {"molecules": "Cl⁻ + 3 H₂O", "highest_filled_eV": -9.739, "imaginary_modes_counted_as_real_per_cm": ["16i"]}}, "mechanism": "binding first: the metal takes a new group, beside its waters or in place of one, and the bond breaks afterwards", "lowest_path_found": [{"point": "the reactants' complex", "molecules": "Ga₂H₉NO₆ + Cl⁻ + 3 H₂O", "free_energy_at_25_C_kJ_per_mol": {"ωB97M-V": 12.7, "PBE0-D3(BJ)": 2.9, "r²SCAN-D4": 2.1, "LC-ωPBE-D3(BJ)": 13.4, "ωB97M-V in C-PCM": 5.6}, "energy_without_thermal_terms_by_ωB97M-V_kJ_per_mol": -73.1, "centre": "Ga6", "centre's_charge": 1.36, "centre's_neighbours": [{"atoms": "Ga6–N5", "group": "NH₂(Ga), which leaves", "length_ang": 1.97, "bond_order": 0.53, "charge": -0.96, "hydrogen_bonds_accepted": 0}, {"atoms": "Ga6–O7", "group": "OH", "length_ang": 1.861, "bond_order": 0.64, "charge": -0.89, "hydrogen_bonds_accepted": 1, "angle_from_the_leaving_atom": 110}, {"atoms": "Ga6–O8", "group": "OH", "length_ang": 1.852, "bond_order": 0.7, "charge": -0.94, "hydrogen_bonds_accepted": 0, "angle_from_the_leaving_atom": 111}, {"atoms": "Ga6–O9", "group": "OH", "length_ang": 1.872, "bond_order": 0.59, "charge": -0.85, "hydrogen_bonds_accepted": 2, "angle_from_the_leaving_atom": 106}]}, {"point": "saddle 1", "what": "Between the two ends of its descents, Ga6–Cl10 forms and H17 moves from O4 to O9.", "unstable_mode_per_cm": "607i", "that_mode_mostly_changes": ["O9–H17", "O4–H17"], "free_energy_at_25_C_kJ_per_mol": {"ωB97M-V": 11.7, "PBE0-D3(BJ)": 6.0, "r²SCAN-D4": -1.6, "LC-ωPBE-D3(BJ)": 15.0, "ωB97M-V in C-PCM": -1.0}, "energy_without_thermal_terms_by_ωB97M-V_kJ_per_mol": -64.0, "note": "By ωB97M-V, with the thermal terms, it lies under a neighbouring minimum, and so is no barrier from that side.", "centre": "Ga6", "centre's_charge": 1.24, "centre's_neighbours": [{"atoms": "Ga6–N5", "group": "NH₂(Ga), which leaves", "length_ang": 1.985, "bond_order": 0.5, "charge": -0.96, "hydrogen_bonds_accepted": 0}, {"atoms": "Ga6–O7", "group": "OH", "length_ang": 1.867, "bond_order": 0.62, "charge": -0.88, "hydrogen_bonds_accepted": 1, "angle_from_the_leaving_atom": 117}, {"atoms": "Ga6–O8", "group": "OH", "length_ang": 1.852, "bond_order": 0.69, "charge": -0.94, "hydrogen_bonds_accepted": 0, "angle_from_the_leaving_atom": 118}, {"atoms": "Ga6–O9", "group": "OH", "length_ang": 1.969, "bond_order": 0.45, "charge": -0.81, "hydrogen_bonds_accepted": 1, "angle_from_the_leaving_atom": 95}, {"atoms": "Ga6–Cl10", "group": "Cl", "length_ang": 2.753, "bond_order": 0.35, "charge": -0.68, "hydrogen_bonds_accepted": 1, "angle_from_the_leaving_atom": 85}], "other_changing_bonds": [{"atoms": "O4–H17", "length_ang": 1.174, "bond_order": 0.45}, {"atoms": "O9–H17", "length_ang": 1.249, "bond_order": 0.38}]}, {"point": "intermediate 1", "what": "an intermediate with the bond whole, and a new group other than water on the metal", "molecules": "Ga₂H₇NO₅Cl⁻ + 4 H₂O", "free_energy_at_25_C_kJ_per_mol": {"ωB97M-V": -0.2, "PBE0-D3(BJ)": -7.0, "r²SCAN-D4": -9.2, "LC-ωPBE-D3(BJ)": 3.1, "ωB97M-V in C-PCM": -9.8}, "energy_without_thermal_terms_by_ωB97M-V_kJ_per_mol": -89.2, "centre": "Ga6", "centre's_charge": 1.19, "centre's_neighbours": [{"atoms": "Ga6–N5", "group": "NH₂(Ga), which leaves", "length_ang": 1.969, "bond_order": 0.52, "charge": -0.96, "hydrogen_bonds_accepted": 0}, {"atoms": "Ga6–O7", "group": "OH", "length_ang": 1.855, "bond_order": 0.65, "charge": -0.9, "hydrogen_bonds_accepted": 1, "angle_from_the_leaving_atom": 109}, {"atoms": "Ga6–O8", "group": "OH", "length_ang": 1.845, "bond_order": 0.67, "charge": -0.91, "hydrogen_bonds_accepted": 1, "angle_from_the_leaving_atom": 111}, {"atoms": "Ga6–Cl10", "group": "Cl", "length_ang": 2.238, "bond_order": 0.8, "charge": -0.45, "hydrogen_bonds_accepted": 0, "angle_from_the_leaving_atom": 106}]}, {"point": "saddle 2", "what": "Between the two ends of its descents, Ga6–N5 breaks.", "unstable_mode_per_cm": "111i", "that_mode_mostly_changes": ["N5–Ga6"], "free_energy_at_25_C_kJ_per_mol": {"ωB97M-V": 53.1, "PBE0-D3(BJ)": 49.8, "r²SCAN-D4": 43.5, "LC-ωPBE-D3(BJ)": 60.8, "ωB97M-V in C-PCM": 36.3}, "energy_without_thermal_terms_by_ωB97M-V_kJ_per_mol": -29.1, "centre": "Ga6", "centre's_charge": 1.18, "centre's_neighbours": [{"atoms": "Ga6–N5", "group": "NH₂(Ga), which leaves", "length_ang": 2.961, "bond_order": 0.11, "charge": -0.99, "hydrogen_bonds_accepted": 0}, {"atoms": "Ga6–O7", "group": "OH", "length_ang": 1.867, "bond_order": 0.62, "charge": -0.89, "hydrogen_bonds_accepted": 1, "angle_from_the_leaving_atom": 76}, {"atoms": "Ga6–O8", "group": "OH", "length_ang": 1.882, "bond_order": 0.56, "charge": -0.84, "hydrogen_bonds_accepted": 2, "angle_from_the_leaving_atom": 82}, {"atoms": "Ga6–O9", "group": "OH", "length_ang": 1.847, "bond_order": 0.68, "charge": -0.95, "hydrogen_bonds_accepted": 0, "angle_from_the_leaving_atom": 74}, {"atoms": "Ga6–Cl10", "group": "Cl", "length_ang": 2.283, "bond_order": 0.74, "charge": -0.5, "hydrogen_bonds_accepted": 0, "angle_from_the_leaving_atom": 175}]}, {"point": "the products' complex", "molecules": "GaH₆NO₃ + GaH₃O₃Cl⁻ + 3 H₂O", "free_energy_at_25_C_kJ_per_mol": {"ωB97M-V": -13.7, "PBE0-D3(BJ)": -21.1, "r²SCAN-D4": -23.5, "LC-ωPBE-D3(BJ)": -12.5, "ωB97M-V in C-PCM": -25.8}, "energy_without_thermal_terms_by_ωB97M-V_kJ_per_mol": -94.1, "centre": "Ga6", "centre's_charge": 1.21, "centre's_neighbours": [{"atoms": "Ga6–N5", "group": "NH₃(Ga), which leaves", "length_ang": 3.979, "bond_order": 0, "charge": -0.8, "hydrogen_bonds_accepted": 0}, {"atoms": "Ga6–O7", "group": "OH", "length_ang": 1.852, "bond_order": 0.64, "charge": -0.9, "hydrogen_bonds_accepted": 1}, {"atoms": "Ga6–O8", "group": "OH", "length_ang": 1.855, "bond_order": 0.64, "charge": -0.9, "hydrogen_bonds_accepted": 1}, {"atoms": "Ga6–O9", "group": "OH", "length_ang": 1.864, "bond_order": 0.6, "charge": -0.88, "hydrogen_bonds_accepted": 2}, {"atoms": "Ga6–Cl10", "group": "Cl", "length_ang": 2.247, "bond_order": 0.79, "charge": -0.47, "hydrogen_bonds_accepted": 0}]}], "barrier": {"at_25_C_kJ_per_mol": {"ωB97M-V": 53.3, "PBE0-D3(BJ)": 56.9, "r²SCAN-D4": 52.7, "LC-ωPBE-D3(BJ)": 60.8, "ωB97M-V in C-PCM": 46.1}, "range_over_the_methods_kJ_per_mol": 14.7, "that_range_as_percent_of_ωB97M-V's_barrier": 28, "by_ωB97M-V_it_runs": "from intermediate 1 to saddle 2", "its_parts_by_ωB97M-V_kJ_per_mol": {"energy_in_a_vacuum": 55.8, "the_continuum": 4.2, "zero_point_energy": -7.5, "thermal_enthalpy": -0.5, "minus_T_times_entropy": 1.3}, "the_same_rise_by_the_structures'_B3LYP-D4_kJ_per_mol": 55.2}, "rates": [{"celsius": 25, "barrier_by_ωB97M-V_kJ_per_mol": 53.3, "log10_of_the_rate_per_second_with_1_mol_per_L_of_etchant": {"ωB97M-V": 3.5, "PBE0-D3(BJ)": 2.8, "r²SCAN-D4": 3.6, "LC-ωPBE-D3(BJ)": 2.1, "ωB97M-V in C-PCM": 4.7}}, {"celsius": 80, "barrier_by_ωB97M-V_kJ_per_mol": 66.3, "log10_of_the_rate_per_second_with_1_mol_per_L_of_etchant": {"ωB97M-V": 3.1, "PBE0-D3(BJ)": 3.6, "r²SCAN-D4": 4.5, "LC-ωPBE-D3(BJ)": 1.9, "ωB97M-V in C-PCM": 5.6}}], "another_path": {"mechanism": "direct: no adduct of the new group was found to lie on the path", "points": ["the reactants' complex", {"point": "saddle 3", "what": "Between the two ends of its descents, Ga6–Cl10 forms and Ga6–N5 breaks.", "unstable_mode_per_cm": "102i", "that_mode_mostly_changes": ["N5–Ga6"], "free_energy_at_25_C_kJ_per_mol": {"ωB97M-V": 53.9, "PBE0-D3(BJ)": 50.3, "r²SCAN-D4": 42.7, "LC-ωPBE-D3(BJ)": 61.8, "ωB97M-V in C-PCM": 35.2}, "energy_without_thermal_terms_by_ωB97M-V_kJ_per_mol": -27.2, "centre": "Ga6", "centre's_charge": 1.17, "centre's_neighbours": [{"atoms": "Ga6–N5", "group": "NH₂(Ga), which leaves", "length_ang": 2.856, "bond_order": 0.13, "charge": -0.98, "hydrogen_bonds_accepted": 0}, {"atoms": "Ga6–O7", "group": "OH", "length_ang": 1.871, "bond_order": 0.61, "charge": -0.89, "hydrogen_bonds_accepted": 1, "angle_from_the_leaving_atom": 77}, {"atoms": "Ga6–O8", "group": "OH", "length_ang": 1.869, "bond_order": 0.59, "charge": -0.89, "hydrogen_bonds_accepted": 1, "angle_from_the_leaving_atom": 85}, {"atoms": "Ga6–O9", "group": "OH", "length_ang": 1.854, "bond_order": 0.67, "charge": -0.95, "hydrogen_bonds_accepted": 0, "angle_from_the_leaving_atom": 77}, {"atoms": "Ga6–Cl10", "group": "Cl", "length_ang": 2.31, "bond_order": 0.7, "charge": -0.52, "hydrogen_bonds_accepted": 0, "angle_from_the_leaving_atom": 172}]}, "the products' complex"], "barrier_at_25_C_kJ_per_mol": {"ωB97M-V": 54.0, "PBE0-D3(BJ)": 57.3, "r²SCAN-D4": 51.9, "LC-ωPBE-D3(BJ)": 61.8, "ωB97M-V in C-PCM": 44.9}}, "net_reaction": {"about": "That bond's reaction with the neutral reagent, between separate molecules in the continuum with no explicit water, each at 1 mol/L but for water, which is pure. The form of [OH][Ga]([OH])(<-[OH2])[NH][Ga]([OH])([OH])<-[OH2] that is used has NH₂(Ga)(Ga) and OH(Ga) in place of the named form's NH(Ga)(Ga) and OH₂(Ga), since none was found that is clearly lower by ωB97M-V. The form of [NH2][Ga]([OH])([OH])<-[OH2] that is used has NH₃(Ga) and OH(Ga) in place of the named form's NH₂(Ga) and OH₂(Ga), since none was found that is clearly lower by ωB97M-V. Against eight measured equilibria, ωB97M-V's net reactions are 28 kJ/mol (109%) too favourable for the four in which HF replaces a borate's OH, and 6 (47%) off on average for the rest.", "smiles": "Cl + [OH][Ga]([OH])(<-[OH2])[NH][Ga]([OH])([OH])<-[OH2] >> [NH2][Ga]([OH])([OH])<-[OH2] + [OH][Ga]([OH])(<-[OH2])[Cl]", "free_energy_at_25_C_kJ_per_mol": {"ωB97M-V": -77.1, "PBE0-D3(BJ)": -74.9, "r²SCAN-D4": -72.7, "LC-ωPBE-D3(BJ)": -73.8, "CCSD(T)": -78.5, "ωB97M-V in C-PCM": -66.6}, "energy_without_thermal_terms_by_ωB97M-V_kJ_per_mol": -63.1}, "starts_in_the_search": 11666, "series": ["M(OH)₂(H₂O)–NHM(OH)₂(H₂O), in which what changes is the element M", "Ga(OH)₂(H₂O)–NHGa(OH)₂(H₂O) with each etchant"], "structures_ang": {"the separate cluster": ["O -0.517 -1.581 -1.218", "Ga 0.485 -1.435 0.378", "O -0.716 -1.233 1.777", "O 1.844 -2.663 0.526", "N 1.234 0.393 0.251", "Ga -0.198 1.701 -0.057", "O -0.881 0.864 -1.710", "O -1.450 1.530 1.270", "O 0.253 3.384 -0.599", "H -0.039 -2.058 -1.913", "H -1.351 -1.961 1.838", "H 1.505 -3.556 0.693", "H -1.798 1.090 -1.943", "H 1.934 0.441 -0.496", "H -0.809 -0.175 -1.631", "H -1.407 0.604 1.590", "H 0.181 4.025 0.124", "H 1.729 0.631 1.117"], "the reactants' complex": ["O -3.167 0.777 1.004", "Ga -1.333 0.696 0.979", "O -0.505 1.880 2.116", "O -0.876 -1.101 1.543", "N -0.644 0.901 -0.843", "Ga 0.975 -0.001 -1.511", "O 0.647 -1.815 -1.764", "O 1.497 0.705 -3.141", "O 2.271 0.212 -0.176", "Cl -3.527 -0.552 -1.894", "O -1.556 -2.563 -0.476", "O 1.937 2.627 1.110", "O 1.688 -1.285 1.932", "H -3.497 0.388 0.167", "H -0.562 1.615 3.046", "H 0.116 -1.220 1.727", "H -1.144 -1.758 0.807", "H -0.525 1.905 -1.018", "H 0.635 -2.045 -2.705", "H 1.684 1.654 -3.076", "H 1.986 -0.711 1.167", "H 3.163 0.038 -0.514", "H 2.143 1.799 0.619", "H -0.738 -2.357 -1.013", "H -1.425 0.604 -1.451", "H 1.071 2.418 1.533", "H -2.255 -2.012 -0.902", "H 1.941 -0.801 2.733"], "saddle 1": ["O -1.059 -1.402 -1.369", "Ga -1.629 -0.717 0.242", "O -3.385 -1.220 0.472", "O -0.530 -1.281 1.704", "N -1.321 1.221 0.346", "Ga 0.574 1.782 0.530", "O 1.823 0.937 -0.569", "O 0.915 3.389 1.386", "O 0.943 0.602 2.062", "Cl 0.094 3.288 -1.725", "O 1.130 -3.290 0.990", "O 1.731 -1.650 -1.074", "O -1.136 0.669 -3.196", "H -0.094 -1.574 -1.349", "H -3.774 -0.820 1.264", "H 0.028 -2.079 1.502", "H 0.210 -0.403 1.952", "H -1.724 1.686 -0.473", "H 1.807 1.384 -1.429", "H 0.792 4.108 0.748", "H -1.102 -0.063 -2.531", "H 0.759 1.030 2.912", "H 1.815 -0.667 -0.875", "H 1.479 -2.748 0.238", "H -1.830 1.592 1.156", "H 2.361 -1.840 -1.783", "H 1.870 -3.377 1.609", "H -0.748 1.444 -2.742"], "intermediate 1": ["O -1.794 -0.987 0.755", "Ga -1.932 -0.234 -0.950", "O -3.671 0.355 -1.159", "O -1.280 -1.348 -2.294", "N -0.636 1.252 -1.022", "Ga -0.067 2.098 0.662", "O 1.729 2.547 0.550", "O -0.259 0.929 2.076", "O 0.420 -2.564 1.114", "Cl -1.357 3.909 0.923", "O 2.970 0.201 -0.210", "O 1.306 -1.725 -1.400", "O 1.998 -0.586 2.331", "H -2.645 -1.302 1.094", "H -3.850 0.613 -2.075", "H -0.420 -2.051 1.011", "H -1.747 -2.196 -2.333", "H -1.008 1.975 -1.647", "H 1.881 3.286 -0.058", "H -0.872 0.214 1.792", "H 0.426 -1.586 -1.828", "H 1.003 -1.960 1.628", "H 2.526 1.068 -0.045", "H 2.327 -0.349 -0.712", "H 0.209 0.899 -1.483", "H 1.063 -2.109 -0.524", "H 1.206 0.013 2.305", "H 2.473 -0.365 1.499"], "saddle 2": ["O 1.427 2.553 -0.898", "Ga 0.662 1.468 0.409", "O 0.416 2.306 2.048", "O -1.168 1.175 -0.267", "N 1.401 -0.246 0.630", "Ga -0.673 -2.358 0.592", "O -0.127 -2.237 -1.189", "O -1.774 -0.920 1.106", "O 0.564 -2.873 1.862", "Cl -2.129 -4.116 0.589", "O -1.009 0.386 3.440", "O 1.477 1.298 -3.270", "O -0.838 -0.031 -2.560", "H 0.981 3.410 -0.976", "H -0.032 3.161 1.961", "H -1.106 0.803 -1.209", "H -1.526 0.390 0.273", "H 2.128 -0.238 1.350", "H -0.419 -3.021 -1.678", "H -2.708 -1.179 1.109", "H -0.565 -0.875 -2.107", "H 1.207 -2.147 1.896", "H 1.511 1.785 -2.399", "H -1.308 -0.141 2.665", "H 2.270 0.741 -3.280", "H 1.848 -0.586 -0.223", "H -0.510 1.128 3.024", "H 0.001 0.367 -2.897"], "the products' complex": ["O -0.915 1.321 3.227", "Ga -1.123 0.725 1.487", "O -2.875 0.323 0.994", "O -0.283 1.988 0.439", "N -0.234 -1.043 1.278", "Ga 0.567 -0.224 -2.532", "O -0.463 1.283 -2.223", "O 2.289 0.272 -2.053", "O -0.126 -1.628 -1.521", "Cl 0.517 -0.820 -4.698", "O 2.560 -0.602 2.147", "O 2.384 1.462 0.402", "O -2.863 -1.293 -1.239", "H -1.369 0.746 3.860", "H -3.409 1.122 0.877", "H -0.390 1.769 -0.519", "H 1.426 1.712 0.487", "H 0.727 -1.011 1.659", "H -1.396 1.118 -2.423", "H 2.924 -0.449 -2.178", "H -0.169 -1.314 0.276", "H 0.207 -2.498 -1.787", "H 2.548 0.187 1.540", "H 2.588 -0.228 3.040", "H 2.420 1.019 -0.484", "H -0.743 -1.783 1.769", "H -2.897 -0.699 -0.451", "H -1.901 -1.454 -1.375"], "saddle 3": ["O 1.199 2.685 -0.713", "Ga 0.400 1.426 0.403", "O -0.148 2.090 2.050", "O -1.280 0.992 -0.524", "N 1.300 -0.208 0.635", "Ga -0.541 -2.386 0.468", "O 0.146 -2.268 -1.268", "O -1.854 -1.097 0.797", "O 0.552 -2.852 1.891", "Cl -1.773 -4.330 0.279", "O -1.524 0.128 3.286", "O 1.841 1.397 -2.988", "O -0.471 -0.119 -2.761", "H 0.629 3.454 -0.867", "H -0.647 2.917 1.976", "H -1.051 0.649 -1.446", "H -1.773 -0.752 1.717", "H 1.960 -0.158 1.415", "H -0.095 -3.065 -1.763", "H -1.617 0.150 -0.021", "H -0.206 -0.940 -2.261", "H 1.160 -2.106 2.011", "H 1.630 1.950 -2.185", "H -1.009 0.883 2.891", "H 1.841 2.016 -3.733", "H 1.849 -0.471 -0.186", "H -0.885 -0.354 3.831", "H 0.369 0.368 -2.933"]}, "run_times": ["search by a learned potential (OrbMol-v2) plus a model of solvation (28 atoms): 550 s on 32 vCPUs (Intel Xeon).", "convergence of saddles, with the descents to their ends, by B3LYP-D4 in C-PCM water, in PySCF, 3 runs (28 atoms): 685 to 943 s each on 16 vCPUs (AMD EPYC, Intel Xeon).", "relaxation of the lowest candidates by B3LYP-D4 in C-PCM water, in PySCF, 3 runs (28 atoms): 631 to 718 s each on 16 vCPUs (AMD EPYC, Intel Xeon).", "search by a learned potential (OrbMol-v2) plus a model of solvation, 10 runs (10 to 28 atoms): 32 to 830 s each on 16 vCPUs (AMD EPYC, Intel Xeon).", "vibrations by B3LYP-D4 in C-PCM water, in PySCF, 6 runs (28 atoms): 751 to 1,127 s each on 32 vCPUs (AMD EPYC).", "def2-TZVPD single points in PySCF, in four functionals in SMD water, and in ωB97M-V also in C-PCM and a vacuum, 6 runs (28 atoms): 830 to 974 s each on 8 vCPUs (AMD EPYC).", "relaxation of the lowest candidates by B3LYP-D4 in C-PCM water, in PySCF (18 atoms): 242 s on 8 vCPUs (Intel Xeon).", "vibrations by B3LYP-D4 in C-PCM water, in PySCF (18 atoms): 504 s on 16 vCPUs (AMD EPYC).", "relaxation of the lowest candidates by B3LYP-D4 in C-PCM water, in PySCF, 4 runs (2 to 11 atoms): 16 to 157 s each on 4 vCPUs (AMD EPYC, Intel Xeon).", "vibrations by B3LYP-D4 in C-PCM water, in PySCF, 4 runs (2 to 11 atoms): 7 to 186 s each on 4 vCPUs (AMD EPYC).", "search by a learned potential (OrbMol-v2) plus a model of solvation, 2 runs (2 to 9 atoms): 9 to 285 s each on 4 vCPUs (AMD EPYC).", "def2-TZVPD single points in PySCF, in four functionals in SMD water, and in ωB97M-V also in C-PCM and a vacuum, 5 runs (2 to 18 atoms): 9 to 418 s each on 4 vCPUs (AMD EPYC, Intel Xeon)."]}